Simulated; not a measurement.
{"material": "P6₃/mmc Zr(10-11) on Pnma Ni₂Ge(001)", "family": "joints between two conductors", "design": {"substrate": "Ni2Ge", "film": "Zr", "fit": 1}, "method": "One abrupt interface between two stoichiometric slabs in vacuum, at 0 K, with the film strained to the substrate. Indices are on the axes of each space group's standard setting. Each crystal was relaxed beforehand in r²SCAN+rVV10 in VASP. The learned potential PET-MAD ranked its faces and endings, and with D3 chose the arrangement, and but for magnetic metals and some other magnets set the film's thinning and inner displacements and each slab's far face, which DFT holds as they are. r²SCAN+rVV10 in our DFT code (PAW, 480 eV, dipole correction) relaxed up to 6 Å on each side of the interface, and the same atoms of each slab alone, for up to three pairs of endings. The values are those of the pair with the highest work of separation less the cost of its two cuts, which is the potential's less what the bare slabs gain in DFT.", "check_against_measurements": {"summary": "The works were compared with published values for 30 pairs. The 6 pairs of solid elements, whose values rest on estimated surface energies, were 0.27 J/m² off (root mean square), but the 24 of a metal on a carbide, nitride or boride, mostly measured as liquid drops and then raised by 28% (the median by which the solid metals' calculated surface energies exceed their liquids' measured surface tensions), were 1.3 J/m² too high on average, and their differences hardly beat predicting none (1.15 against 1.26 J/m²). The work functions of 41 faces, nearly all of elements, were 0.31 eV off, and 0.11 eV too low on average. Works between other compounds, and the distance, are unchecked. About a fifth of the library was added after this comparison: most of its magnets, ordered alloys and semimetals, every crystal of over 24 atoms, and those with Pr, Nd or a noble gas.", "properties": {"work of separation": {"bar": "missed, with an error in a change of 1.18 J/m², against a bar of 0.45 and 1.44 for predicting no change", "least_change_taken_as_resolved": "1.45 J/m²"}, "contact potential": {"bar": "missed, with an error in a change of 0.41 eV, against a bar of 0.30 and 0.82 for predicting no change", "least_change_taken_as_resolved": "0.45 eV"}}}, "warnings": ["Nothing tests how far the two crystals would react in time, or whether this interface could be grown. Other faces, endings or oxygen contents can give very different values."], "substrate": {"formula": "Ni2Ge", "space_group": "Pnma", "lattice_lengths_A": [5.055, 3.787, 7.165], "face": "(001)", "cells_in_the_ending": 1, "outer_planes_before_relaxing": "Ni, Ni at 0.6 Å, Ge at 1.3 Å, Ni at 1.7 Å", "on_the_relaxed_bare_face": "each element's outermost atom lies at a depth of 0.0 Å for Ni and 0.6 Å for Ge", "bare_work_function_eV": 4.77}, "film": {"formula": "Zr", "space_group": "P6_3/mmc", "lattice_lengths_A": [3.236, 3.236, 5.14], "face": "(10-11)", "cells_in_the_ending": 1, "outer_planes_before_relaxing": "Zr, Zr at 0.4 Å, Zr at 2.5 Å, Zr at 2.9 Å", "note": "The lattice lengths are the unstrained crystal's, and the bare levels the strained film's.", "bare_work_function_eV": 3.94}, "fit": "2 cells of Zr(10-11) on 2 of Ni₂Ge(001), with [1-210] along [1-10], in 38.3 Å² and 68 atoms; the film is strained by +4.0% and −2.8% in the plane and −0.8% along its normal", "values": {"work_of_separation_J_per_m2": 4.54, "shortest_distance_across_A": 2.43, "contact_potential_eV": -0.83}, "standard_errors": {}, "definitions": {"work_of_separation_J_per_m2": "The energy to part the interface into two relaxed slabs, with the film still strained.", "shortest_distance_across_A": "The shortest distance between an atom of the substrate and one of the film.", "contact_potential_eV": "The film's work function less the substrate's, on the bare faces that join."}, "search": ["the learned potential PET-MAD, with D3's dispersion, relaxed 48 placings of 3 pairs of endings, and has a work of separation of 4.76 J/m² for this one", "Ni₂Ge ends, before relaxing and in one cell of its face, in Ni, Ni at 0.6 Å, Ge at 1.3 Å, Ni at 1.7 Å", "Zr ends, before relaxing and in one cell of its face, in Zr, Zr at 0.4 Å, Zr at 2.5 Å, Zr at 2.9 Å"], "other_endings": ["in the same DFT with Ni₂Ge ending in Ni, Ge at 0.4 Å, Ni at 1.1 Å, Ni at 1.7 Å, which ranks 0.39 J/m² behind: contact potential −0.67 eV and work of separation 4.06 J/m², with a bare work function of 4.60 eV for Ni₂Ge and Zr–Ni nearest across (its joined cell's furthest atom, of Zr, moved 0.56 Å)", "in the same DFT with Ni₂Ge ending in Ge, Ni at 0.4 Å, Ni at 1.2 Å, Ge at 1.6 Å, which ranks 0.90 J/m² behind: contact potential −0.97 eV and work of separation 3.63 J/m², with a bare work function of 4.91 eV for Ni₂Ge and Zr–Ni nearest across (its joined cell's furthest atom, of Ge, moved 0.48 Å)"], "bonding": "shortest distance across 2.43 Å (Zr–Ni, the film's atom first); contacts within 1.17 times their covalent radii and 0.7 Å of both atoms' shortest: Zr–Ni 34.0 per nm² at 2.43–3.00 Å, Zr–Ge 7.8 per nm² at 2.89–3.05 Å", "structure": {"cell_A": [[3.787, 5.055, 0.0], [-3.787, 5.055, 0.0], [0.0, 0.0, 38.4]], "symbols": "Ge Ni Ni Ge Ni Ni Ge Ni Ni Ge Ni Ni Ge Ni Ni Ge Ni Ni Ge Ni Ni Ge Ni Ni Ge Ni Ni Ge Ni Ni Ge Ni Ni Ge Ni Ni Ge Ni Ni Ge Ni Ni Ge Ni Ni Ge Ni Ni Zr Zr Zr Zr Zr Zr Zr Zr Zr Zr Zr Zr Zr Zr Zr Zr Zr Zr Zr Zr", "substrate_atoms": 48, "positions_from_the_learned_potential_A": [[-0.95, 5.99, 6.74], [-0.95, 8.45, 7.19], [0.95, 1.75, 7.92], [0.95, 4.14, 8.24], [-0.95, 5.31, 9.09], [-0.95, 7.83, 9.61], [0.95, 1.48, 10.28], [0.95, 4.2, 10.64], [-0.95, 5.92, 11.55], [-0.95, 8.65, 11.91], [0.95, 2.3, 12.59], [0.95, 4.83, 13.19], [-0.95, 6.12, 13.87], [-0.95, 8.45, 14.25], [0.95, 1.64, 15.13], [0.93, 4.01, 15.5], [-0.95, 5.28, 16.44], [-0.94, 7.76, 16.53], [0.95, 1.53, 17.52], [1.28, 4.11, 17.82], [-0.93, 6.78, 18.85], [2.88, 3.93, 19.82], [0.66, 2.69, 19.85], [0.83, 5.28, 19.98], [2.84, 5.99, 6.74], [-0.95, 3.4, 7.19], [0.95, 6.81, 7.92], [-2.84, 4.14, 8.24], [2.84, 5.31, 9.09], [-0.95, 2.77, 9.61], [0.95, 6.54, 10.28], [-2.84, 4.2, 10.64], [2.84, 5.92, 11.55], [-0.95, 3.59, 11.91], [0.95, 7.36, 12.59], [-2.84, 4.83, 13.19], [2.84, 6.12, 13.87], [-0.95, 3.4, 14.25], [0.94, 6.68, 15.13], [-2.82, 4.01, 15.5], [2.84, 5.33, 16.2], [-0.96, 2.82, 16.8], [0.94, 6.55, 17.51], [0.64, 9.18, 17.81], [2.84, 6.06, 18.74], [-0.92, 4.16, 18.85], [1.26, 7.69, 19.75], [-2.67, 5.39, 19.87], [2.17, 4.78, 31.66], [0.91, 7.67, 31.34], [-1.49, 7.68, 29.42], [0.99, 5.56, 28.99], [0.54, 8.01, 26.93], [1.17, 3.43, 26.55], [0.73, 5.94, 24.39], [-0.56, 8.93, 24.19], [0.92, 3.8, 22.15], [-0.62, 6.73, 21.56], [0.27, 2.25, 31.66], [-0.98, 5.14, 31.34], [-3.38, 5.15, 29.42], [-0.91, 3.03, 28.99], [-1.35, 5.48, 26.93], [3.06, 5.96, 26.55], [-1.15, 3.28, 24.53], [-2.44, 6.31, 24.14], [-0.88, 1.17, 21.65], [-2.26, 4.05, 21.87]], "relaxed_positions_A": [[-0.95, 5.99, 6.74], [-0.95, 8.45, 7.19], [0.95, 1.75, 7.92], [0.95, 4.14, 8.24], [-0.95, 5.31, 9.09], [-0.95, 7.83, 9.61], [0.95, 1.48, 10.28], [0.95, 4.2, 10.64], [-0.95, 5.92, 11.55], [-0.95, 8.65, 11.91], [0.95, 2.3, 12.59], [0.95, 4.83, 13.19], [-0.95, 6.12, 13.87], [-0.95, 8.45, 14.25], [0.95, 1.64, 15.13], [0.93, 4.01, 15.51], [-0.95, 5.28, 16.33], [-0.94, 7.75, 16.55], [0.96, 1.52, 17.52], [1.29, 4.12, 17.83], [-0.93, 6.78, 18.89], [2.88, 3.94, 19.82], [0.63, 2.69, 19.86], [0.82, 5.29, 20.01], [2.84, 5.99, 6.74], [-0.95, 3.4, 7.19], [0.95, 6.81, 7.92], [-2.84, 4.14, 8.24], [2.84, 5.31, 9.09], [-0.95, 2.77, 9.61], [0.95, 6.54, 10.28], [-2.84, 4.2, 10.64], [2.84, 5.92, 11.55], [-0.95, 3.59, 11.91], [0.95, 7.36, 12.59], [-2.84, 4.83, 13.19], [2.84, 6.12, 13.87], [-0.95, 3.4, 14.25], [0.95, 6.68, 15.13], [-2.82, 4.0, 15.5], [2.85, 5.32, 16.18], [-0.94, 2.82, 16.83], [0.93, 6.54, 17.52], [0.62, 9.18, 17.81], [2.84, 6.06, 18.74], [-0.92, 4.2, 18.84], [1.27, 7.7, 19.76], [-2.67, 5.41, 19.87], [2.18, 4.74, 31.69], [0.92, 7.63, 31.37], [-1.48, 7.64, 29.45], [1.0, 5.52, 29.02], [0.55, 7.97, 26.96], [1.18, 3.39, 26.58], [0.71, 5.9, 24.47], [-0.58, 8.9, 24.2], [0.9, 3.77, 22.13], [-0.61, 6.75, 21.6], [0.29, 2.21, 31.69], [-0.97, 5.1, 31.37], [-3.37, 5.11, 29.45], [-0.89, 3.0, 29.02], [-1.34, 5.44, 26.96], [3.08, 5.92, 26.58], [-1.18, 3.26, 24.53], [-2.45, 6.26, 24.18], [-0.92, 1.17, 21.67], [-2.28, 4.09, 21.87]], "largest_force_eV_per_A": 0.023}, "run_times": ["structure search with the learned potential PET-MAD and D3 (68 atoms): 191 s on 16 vCPUs (AMD EPYC).", "r²SCAN+rVV10 relaxation of a slab in our DFT code, 7 runs (20 to 68 atoms): 89 to 447 s each on 16 vCPUs (AMD EPYC, Intel Xeon).", "r²SCAN+rVV10 single point of a slab in our DFT code, 7 runs (20 to 68 atoms): 44 to 328 s each on 16 vCPUs (Intel Xeon)."]}